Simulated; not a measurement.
{"formula": "CsIO3", "space_group": "R3m", "property": "the gap and the moments in a hybrid functional", "method": {"name": "a hybrid functional, starting from the crystal as relaxed in r²SCAN", "program": "dft", "settings": {"hybrid": "B3LYP"}, "run_in": "B3LYP", "as_run": ["The DFT code calculated the crystal as relaxed in r²SCAN, with no atom moved, in B3LYP, which has 20% exact exchange at every range, with parameters fitted to molecules."], "in_general": "Bands and any moments are made self-consistent in the hybrid from the ground state's magnetic order, with atoms held and without spin–orbit coupling. The less a crystal screens, the more exact exchange it needs. In our tests against 125 nonmagnetic solids' measured gaps, HSE06 was mostly nearer where PBE0 gave under 5 eV, which averaged 0.5 too wide. PBE0 was nearer above. Beyond 6.5 eV both fell short. The DFT code gives the levels and the moments, and our own scripts find the band edges among them."}, "notes": ["The DFT code calculated the crystal as relaxed in r²SCAN, with no atom moved, in B3LYP, which has 20% exact exchange at every range, with parameters fitted to molecules."], "values": {"band_gap_by_B3LYP_in_eV": 4.69}, "structure": {"cell": {"a": 6.632, "c": 8.122}, "sites": [["Cs", "3a", 0, 0, 0], ["I", "3a", 0, 0, 0.4823], ["O", "9b", 0.1399, 0.8601, 0.3787]], "relaxed_in": "r²SCAN", "starting_structure": "a calculated one from the Open Quantum Materials Database"}, "notes_on_the_results": {"notes": ["Band gap (B3LYP): 4.69 eV, direct, at the zone-boundary point k = (0, 1, 0.5). r²SCAN's own gap is 3.51 eV, and direct. Here k is in the reciprocal axes of the conventional cell."]}, "run_times": {"this_calculation": ["B3LYP single point with band energies (5 atoms, 54 k-points, bands at 1 k-point): 7 s on 16 vCPUs (AMD EPYC)."]}}